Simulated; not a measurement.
{"formula": "Hf4InSnC2", "space_group": "P-6m2", "property": "electric field gradients and quadrupole couplings", "method": {"name": "r²SCAN", "program": "dft", "known_error": "In our tests on 74 crystals, 83 quadrupole couplings of various elements lay typically 10% from the measured ones, and within 25% four times in five, though small ones can be far off."}, "notes": ["The gradients are for atoms at rest. Vzz is the tensor's principal value of largest size. A coupling is the size of eQVzz/h, for the isotope's tabulated quadrupole moment Q (Stone, IAEA, INDC(NDS)-0833, 2021). A site's number counts its element's sites in the structure's order.", "Spin–orbit coupling is left out, which can move the gradients at and beside Hf, In and Sn. In our tests it moved some heavy elements' by next to nothing, and Bi's in Bi₂Se₃ by over half."], "caution": "Some of these results are doubtful; see the notes after them.", "structure": {"cell": {"a": 3.325, "c": 14.58}, "sites": [["Hf", "2g", 0, 0, 0.3359], ["Hf", "2h", "1/3", "2/3", 0.1689], ["In", "1a", 0, 0, 0], ["Sn", "1d", "1/3", "2/3", 0.5], ["C", "2i", "2/3", "1/3", 0.252]], "relaxed_in": "r²SCAN", "starting_structure": "a calculated one from the Open Quantum Materials Database"}, "values": {"sites": {"Hf1": {"Vzz_1e21_V_per_m2": 10.3, "asymmetry": 0.0, "isotope": "177Hf", "quadrupole_coupling_size_MHz": 843, "highest_NQR_line_MHz": 181}, "Hf2": {"Vzz_1e21_V_per_m2": 11.3, "asymmetry": 0.0, "isotope": "177Hf", "quadrupole_coupling_size_MHz": 923, "highest_NQR_line_MHz": 198}, "In": {"Vzz_1e21_V_per_m2": -25.4, "asymmetry": 0.0, "Vzz_axis": "along c", "isotope": "115In", "quadrupole_coupling_size_MHz": 474, "highest_NQR_line_MHz": 79.0}, "Sn": {"Vzz_1e21_V_per_m2": -29.3, "asymmetry": 0.0}, "C": {"Vzz_1e21_V_per_m2": 0.14, "asymmetry": 0.0}}}, "ground_state": {"method": "r²SCAN", "program": "dft", "energy_above_hull_meV_per_atom": 0, "magnetic_order": "none"}, "notes_on_the_results": {"notes": ["By Löwdin's projections, In's p orbital along the axis of Vzz holds 1.06 electrons, and the two across it 0.64 each on average. These counts move charge from anions to cations, so they compare only between sites with like neighbours, and to about 0.03 electron. In our tests such counts followed large changes of a gradient, but not always those of about 10%.", "At Hf1, Hf2, Sn and C, a coarser mesh of k-points may change the gradient by up to a quarter, or by 0.04 × 10²¹ V/m² where it is small."]}, "run_times": {"this_property": ["r²SCAN single point with electric field gradients (8 atoms, 3,750 k-points): 24 s on 16 vCPUs (AMD EPYC).", "r²SCAN single point with electric field gradients (8 atoms, 1,805 k-points): 40 s on 4 vCPUs (AMD EPYC).", "r²SCAN single point (8 atoms, 900 k-points): 40 s on 4 vCPUs (AMD EPYC).", "Together these used 12 vCPU-minutes."]}}